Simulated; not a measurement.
{"formula": "FeRh2IrO8", "space_group": "Cmmm", "property": "magnetocrystalline anisotropy and orbital moments", "method": {"name": "r²SCAN with spin–orbit coupling, by second variation with a local stand-in for r²SCAN's exchange–correlation kernel in the spins' response", "program": "dft", "known_error": "On 20 ferromagnetic metals in our tests, given their measured structures and orders, it had the measured easy direction for 15 and the anisotropy constant within a factor of two for 10, but another order can reverse its sign."}, "notes": ["The finest k-mesh has 1,176 points, with 142 empty bands and a smearing of 0.1 eV.", "An element's sites are numbered as they come in the structure.", "The remaining notes are on the crystal's structure and ground state.", "r²SCAN+U can choose the wrong magnetic order, or give one to a crystal that really has none."], "caution": "The crystal's structure or ground state is in some doubt; see the notes after the results.", "values": {"anisotropy_constant_MJ_per_m3": null}, "structure": {"cell": {"a": 6.365, "b": 6.375, "c": 6.189}, "sites": [["Fe", "2a", 0, 0, 0], ["Rh", "4l", 0, 0.5, 0.2488], ["Ir", "2d", 0, 0, 0.5], ["O", "4g", 0.3084, 0, 0], ["O", "4h", 0.3014, 0, 0.5], ["O", "8n", 0, 0.1942, 0.2533]], "relaxed_in": "r²SCAN+U (U = 2.5 eV on Fe)", "starting_structure": "a calculated one from the Alexandria database"}, "ground_state": {"method": "r²SCAN+U", "program": "dft", "energy_above_hull_meV_per_atom": 23, "magnetic_order": "antiferromagnetic"}, "notes_on_the_results": {"notes": ["None of the figures below is given as a value, since it is an oxide or a halide that comes out as a metal, which is often false and then spoils the anisotropy.", "Spin–orbit coupling is added to the collinear state by second variation. In r²SCAN the spin moments within atomic spheres are Fe ±1.47, Rh ±0.08, O1 ±0.04, O3 ±0.05 μB. This calculation leaves out the U, so its moments and gap differ from the ground state's.", "The easiest direction comes out as b. Spins along c cost 0.024 meV per magnetic atom more, and along a, the hardest, 1.438. The barrier between the first two is K = 0.031 MJ/m³, to within about 0.082 from the k-points and their smearing.", "Orbital moments within atomic spheres, in second variation, with the spins along b and then along c, and positive where parallel to the atom's spin: Fe 0.040 and 0.047; Rh 0.013 and 0.013; O3 0.005 and 0.004 μB.", "In the calculated order, spins are opposed in all of the Fe–Fe pairs at 4.50 Å and in all at 6.19 Å. The real crystal's pattern can be another.", "The remaining notes are on the crystal's structure and ground state.", "The crystal comes out as a metal with its U, which suits insulators: a U favours moments, and an order of charges or orbitals that would open a gap can be missed."]}, "run_times": {"this_property": ["r²SCAN single point with force-theorem magnetic anisotropy, 2 runs (24 atoms, 147 k-points, spin-polarised): 56 s and 1.9 min (1,176-point k-mesh for the non-self-consistent bands) on 16 vCPUs (AMD EPYC).", "pymatgen, Ewald sums of magnetic dipoles: 1 s on 4 vCPUs (AMD EPYC).", "Together these used 46 vCPU-minutes."]}}